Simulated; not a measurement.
{"material": "amorphous Ca₀.₆Hf₀.₄O₁.₄ on monolayer MoTe₂", "family": "amorphous insulators on monolayer channels", "design": {"channel": "MoTe2", "host": "Ca", "guest": "Hf", "share": 0.4, "nitrogen": 0}, "what": "band alignment of amorphous Ca₀.₆Hf₀.₄O₁.₄ and monolayer MoTe₂, as the mean of 16 stacks", "method": "A stack is periodic, with one perfect trigonal prismatic sheet of 12 formula units between the two faces of a film of the insulator. The film was melted and quenched alone by the learned potential PET-MAD, with every mass set to 25 u, and four hydrogens on each face, which extra anions balance (two H₂O in an oxide). Restraints kept it within 21 Å, the anions apart, and each hydrogen on an anion near its face. That potential, with D3's dispersion, laid the sheet on the film and set the stack's height. Then r²SCAN+rVV10 relaxed its atoms for up to about eight steps at Γ, and r²SCAN at one other k-point lined up the sheet and the film's middle by the potentials at their atoms. The insulator's edges are medians over 6 cells of the glass alone, which PET-MAD quenched and r²SCAN relaxed. They are from PBE0 with 1/ε∞ of exact exchange, in one snapshot of PET-MAD's zero-point and 300 K vibrations. The sheet is cut from the 2H crystal, as r²SCAN+rVV10 relaxes that. Its edges are the free sheet's in HSE06, each moved as spin–orbit coupling moves r²SCAN's. The code is our DFT code, but for the crystal, the spin–orbit shifts and the glass's ε∞, which are VASP's. The optical permittivity is from r²SCAN in VASP.", "check_against_measurements": {"summary": "This method failed its check, against 20 barriers for holes by photoemission on MoS₂ and WS₂ of one or more layers. A change of insulator was 1.31 eV off (root mean square), where 0.5 was allowed and predicting no change gives 1.28. The values were 1.0 eV off, and the worst, one each of TiO₂ and ZnO, 2.5 eV. Three changes of channel on silica were 0.95 eV off, against 0.57. Six conduction edges by internal photoemission were from 0.4 eV too low to 1.4 eV too high. These figures are from before hydrogen was tethered to the anions in the melt. The channel's gap, which the barrier for electrons subtracts, is unchecked, as are the density, the permittivity and the bonds.", "properties": {}}, "caveats": ["The barriers rest on the dipoles of the film's faces, which the potential and the assumed amount of hydrogen set, and the standard errors leave that out. The potential feels no long-range field, and nothing keeps a film unpolarised. So a stack's barriers are for the film's middle, between faces whose own can differ by 2 eV. An insulator that is grown on a sheet may meet it quite differently, and its screening of the sheet's gap isn't included.", "A stack has a gap if r²SCAN gives it over 0.3 eV at its one k-point. The others are averaged in, and the mean is unsound if they are the majority.", "By our own rule, a cell is partly crystallised if its cations' strongest Bragg peak is over half a perfect crystal's. Glassy ones have 0.15 to 0.4 of it, and some lie between.", "The hybrid's gaps of these glasses can miss those of real films by about 2 eV either way. Silica's is 9.9 eV against a measured 8.9 (Afanas'ev and Stesmans, 2000).", "The quick quench leaves defects in some films, such as molecules of water, or silicon with under four anions."], "percent_of_stacks_with_a_gap": 100.0, "channel_gap_ev": 1.373, "values": {"electron_barrier_ev": 2.956, "hole_barrier_ev": 1.628, "insulator_gap_ev": 5.956, "density_g_cm3": 5.374, "optical_permittivity": 3.384}, "standard_errors_of_sampling": {"electron_barrier_ev": 0.095, "hole_barrier_ev": 0.08, "insulator_gap_ev": 0.067, "density_g_cm3": 0.078, "optical_permittivity": 0.05}, "standard_deviation_between_stacks_ev": 0.178, "with_the_glass_edges_from": {"r2scan": {"electron_barrier_ev": 2.291, "hole_barrier_ev": 0.4}, "hse06": {"electron_barrier_ev": 2.576, "hole_barrier_ev": 1.101}, "dielectric_dependent_pbe0_at_rest": {"electron_barrier_ev": 3.03, "hole_barrier_ev": 1.787}}, "partly_crystallised_but_counted_with_the_rest": {"stacks": "0 of 16", "cells_of_the_glass": "0 of 6"}, "estimate_for_four_sheets": {"how": "No such stack was calculated. Four free sheets' edges are placed by the potentials at their outermost sheet's atoms, in the monolayer's line-up. They are from a 6×6 k-mesh, which can widen the gap by about 0.1 eV.", "electron_barrier_ev": 2.976, "hole_barrier_ev": 1.621, "channel_gap_ev": 1.36}, "definitions": "The barrier for holes is the channel's valence edge less the insulator's, and that for electrons is the insulator's conduction edge less the channel's. By our own rule, the glass's valence edge passes over one filled level for every 20 anions, which in oxides usually puts it 0.2 to 0.7 eV under the highest, and with nitrogen can put it further. Its conduction edge passes over up to as many empty levels that are spread over fewer than ten atoms.", "run_times": ["r²SCAN and HSE06 on the channel in our DFT code, 2 runs (3 to 12 atoms): 17 to 235 s each on 16 vCPUs (AMD EPYC, Intel Xeon).", "melt, quench and vibrations of the glass with PET-MAD, 6 runs (108 atoms): 1,564 to 2,542 s each on 4 vCPUs (AMD EPYC).", "r²SCAN relaxation of the glass in our DFT code, 6 runs (108 atoms): 190 to 633 s each on 16 vCPUs (AMD EPYC, Intel Xeon).", "levels of the glass in our DFT code, once with HSE06 and twice with dielectric-dependent PBE0, 6 runs (108 atoms): 453 to 905 s each on 16 vCPUs (AMD EPYC, Intel Xeon).", "melt and quench of the film with PET-MAD, 16 runs (156 atoms): 2,237 to 2,769 s each on 4 vCPUs (AMD EPYC).", "relaxation of the sheet on the film with PET-MAD and D3, 16 runs (192 atoms): 594 to 1,136 s each on 4 vCPUs (AMD EPYC).", "r²SCAN+rVV10 relaxation of the stack in our DFT code, 16 runs (192 atoms): 153 to 518 s each on 16 vCPUs (AMD EPYC, Intel Xeon)."]}